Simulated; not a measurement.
{"formula": "Sc3Pd12Sn", "space_group": "P4/mmm", "property": "electric field gradients and quadrupole couplings", "method": {"name": "r²SCAN", "program": "our DFT code", "known_error": "In our tests on 74 crystals, 83 quadrupole couplings of various elements lay typically 10% from the measured ones, and within 25% four times in five, though small ones can be far off."}, "notes": ["The gradients are for atoms at rest. Vzz is the tensor's principal value of largest size. A coupling is the size of eQVzz/h, for the isotope's tabulated quadrupole moment Q (Stone, IAEA, INDC(NDS)-0833, 2021). A site's number counts its element's sites in the structure's order.", "Spin–orbit coupling is left out, which can move the gradients at and beside Sn. In our tests it moved some heavy elements' by next to nothing, and Bi's in Bi₂Se₃ by over half."], "caution": "Some of these results are doubtful; see the notes after them.", "values": {"sites": {"Sc1": {"Vzz_1e21_V_per_m2": 0.05, "asymmetry": 0.0, "Vzz_axis": "along c", "isotope": "45Sc", "quadrupole_coupling_size_MHz": 0.252, "highest_NQR_line_MHz": 0.054}, "Sc2": {"Vzz_1e21_V_per_m2": 0.04}, "Pd1": {"Vzz_1e21_V_per_m2": -7.96, "asymmetry": 0.0, "isotope": "105Pd", "quadrupole_coupling_size_MHz": 127, "highest_NQR_line_MHz": 38.1}, "Pd2": {"Vzz_1e21_V_per_m2": -6.8, "asymmetry": 0.0, "isotope": "105Pd", "quadrupole_coupling_size_MHz": 108, "highest_NQR_line_MHz": 32.5}, "Pd3": {"Vzz_1e21_V_per_m2": -8.78, "asymmetry": 0.0, "isotope": "105Pd", "quadrupole_coupling_size_MHz": 140, "highest_NQR_line_MHz": 42.0}, "Pd4": {"Vzz_1e21_V_per_m2": -8.11, "asymmetry": 0.04, "isotope": "105Pd", "quadrupole_coupling_size_MHz": 129, "highest_NQR_line_MHz": 38.8}, "Pd5": {"Vzz_1e21_V_per_m2": -7.86, "asymmetry": 0.11, "isotope": "105Pd", "quadrupole_coupling_size_MHz": 125, "highest_NQR_line_MHz": 37.5}, "Sn": {"Vzz_1e21_V_per_m2": -0.26, "asymmetry": 0.0}}}, "structure": {"cell": {"a": 3.985, "c": 15.897}, "sites": [["Sc", "1a", 0, 0, 0], ["Sc", "2g", 0, 0, 0.2486], ["Pd", "1c", 0.5, 0.5, 0], ["Pd", "1d", 0.5, 0.5, 0.5], ["Pd", "2h", 0.5, 0.5, 0.25], ["Pd", "4i", 0, 0.5, 0.1246], ["Pd", "4i", 0, 0.5, 0.3742], ["Sn", "1b", 0, 0, 0.5]], "relaxed_in": "r²SCAN", "starting_structure": "a calculated one from the Alexandria database"}, "ground_state": {"method": "r²SCAN", "program": "our DFT code", "energy_above_hull_meV_per_atom": 0, "magnetic_order": "none"}, "notes_on_the_results": {"notes": ["At Sc1, a coarser mesh of k-points changes the gradient by 42%.", "At Sc2, a coarser mesh of k-points changes the gradient by 64%.", "The gradient at Pd1, Pd2, Pd3, Pd4 and Pd5 is what is left of large parts that cancel. In our repeats of gradients over 0.3 × 10²¹ V/m² that passed our other checks, our DFT code's and VASP's sizes differed by over a quarter at 3 of 36 sites of Pd and 12 of 55 of Pt.", "At Pd1, Pd2, Pd3, Pd4, Pd5 and Sn, a coarser mesh of k-points may change the gradient by up to a quarter, or by 0.04 × 10²¹ V/m² where it is small.", "At Sc2 the asymmetry comes out as 0.00, with Vzz along c, and 45Sc's coupling and highest NQR line as 0.212 and 0.045 MHz. Only Vzz is given as a value, and it shows only that the gradient is near zero, since in a metal so small a one may be mostly the k-mesh's noise."]}, "run_times": {"this_property": ["Our DFT code, r²SCAN single point with electric field gradients (16 atoms, 768 k-points): 14 s on 16 vCPUs (AMD EPYC).", "Our DFT code, r²SCAN single point with electric field gradients (16 atoms, 392 k-points): 66 s on 4 vCPUs (Intel Xeon).", "Together these used 8.1 vCPU-minutes."]}}